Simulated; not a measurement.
{"material": "amorphous Si₇₂Ca₂₂P₆ oxide", "family": "silicate glasses and oxynitrides", "design": {"base": "Si", "second": "P", "second_percent": 6, "third": "Ca", "third_percent": 22, "fourth": null, "fourth_percent": 0, "nitrogen": 0}, "nominal_atomic_percent": {"Ca": 7.83, "O": 64.41, "P": 2.14, "Si": 25.62}, "method": "One cell of this glass, which learned potentials quenched from the melt and DFT then relaxed. One cell's values scatter about the glass's. Springs kept the hot anions from pairing. So fast a quench leaves more disorder than a real glass has, and the composition may really crystallise or unmix. VASP then calculated the cells in r²SCAN+rVV10 at one k-point, without spin. A cell counts as relaxed if no force is over 0.15 eV/Å. A learned potential proposes how the ions follow a strain or a field, and directions in which it slides are pinned. That can leave one cell's modulus a fifth too high. The moduli are Voigt's averages, an upper bound. Neighbours are counted within 1.32 times the cation's usual distance to its three nearest anions, and their means are over the cations. The mean bond length averages each kind of bond's median. The formation energy is from the elements' crystals and molecules, whose runs had their own cutoff and k-meshes, with no correction. The electrons' responses are plain r²SCAN's. The spectrum is of independent electrons on a finer mesh, with the empty bands raised by HSE06's shift. Tauc's line is fitted where α is 30,000 to 200,000 per cm, and no gap is given where it ends well below the cells' lowest transitions. The index is at 633 nm, from ε∞ in a finite field, with that spectrum's dispersion.", "check_against_measurements": {"summary": "Against measurements on dense films and bulk glasses of oxides and oxynitrides, this method's mean error, and its root-mean-square error in a change, were: density 1% low and 5% (45 cases); Young's modulus 18% low and 21% (29 cases); index 1% high and 3% (34 cases); dielectric constant κ 3% low and 37% (76 cases); Tauc gap 13% low and 23% (31 cases, and 1 with no value). Over amorphous materials of all sorts, they were 1% high and 2% for 50 bond lengths, and 1% high and 13% for 53 coordination numbers. No formation energy or thermal conductivity was compared.", "properties": {"density": {"bar": "met", "least_change_taken_as_resolved": "12%"}, "Young's modulus": {"bar": "missed, with an error in a change of 21% (23% among films), against a bar of 11% and 64% for predicting no change", "least_change_taken_as_resolved": "26%"}, "refractive index": {"bar": "missed, with an error in a change of 4.1% among films, against a bar of 3.5% and 19% for predicting no change", "least_change_taken_as_resolved": "7%"}, "dielectric constant κ": {"bar": "missed, with an error in a change of 37% (45% among films), against a bar of 15% and 90% for predicting no change", "least_change_taken_as_resolved": "57%"}, "Tauc gap": {"bar": "missed, with an error in a change of 23%, against a bar of 9% and 39% for predicting no change", "least_change_taken_as_resolved": "26%"}, "mean bond length": {"bar": "missed, with an error in a change of 2.7% among films, against a bar of 2% and 22% for predicting no change", "least_change_taken_as_resolved": "4%"}, "mean coordination number": {"bar": "missed, with an error in a change of 13% (15% among films), against a bar of 10% and 69% for predicting no change", "least_change_taken_as_resolved": "17%"}}}, "atoms_in_the_cell": {"Ca": 8, "O": 65, "P": 2, "Si": 26}, "density_g_per_cm3": 2.569, "youngs_modulus_gpa": 72.536, "mean_coordination": 4.389, "mean_bond_length_angstrom": 1.83, "formation_energy_ev_per_atom": -3.007, "static_dielectric_constant": 5.636, "refractive_index": 1.556, "tauc_gap_ev": 6.807, "bulk_modulus_gpa": 46.664, "shear_modulus_gpa": 29.226, "electronic_dielectric_constant": 2.39, "hse06_gap_between_levels_at_gamma_ev": 5.877, "failures": [], "structure_from_the_learned_potential": {"cubic_cell_side_angstrom": 11.177, "positions_angstrom": {"Ca": [[2.061, 9.419, 0.167], [11.094, 7.862, 6.093], [9.577, 9.538, 1.858], [7.24, 5.716, 10.029], [8.683, 1.523, 10.306], [10.086, 10.491, 8.195], [5.383, 8.333, 0.701], [9.352, 6.438, 3.611]], "O": [[8.601, 7.774, 9.961], [4.987, 3.831, 5.718], [7.715, 3.758, 8.999], [8.948, 3.789, 6.714], [10.84, 6.732, 10.51], [4.97, 10.783, 8.608], [9.744, 1.641, 8.348], [6.436, 1.661, 9.608], [10.551, 1.948, 3.402], [4.321, 5.583, 1.779], [4.448, 9.919, 4.512], [2.813, 1.233, 3.598], [10.776, 4.385, 4.432], [4.076, 1.427, 1.382], [1.224, 5.952, 8.791], [6.391, 3.792, 1.797], [2.015, 3.009, 1.668], [5.183, 3.912, 8.823], [0.878, 4.399, 10.806], [4.18, 3.389, 3.105], [10.865, 3.993, 1.816], [1.422, 5.342, 6.306], [3.474, 6.266, 7.679], [7.148, 10.321, 4.843], [8.47, 3.084, 0.692], [6.082, 2.119, 7.181], [9.461, 6.291, 5.837], [0.598, 8.622, 1.745], [5.146, 6.352, 10.705], [2.655, 3.817, 8.296], [6.064, 5.215, 3.859], [5.572, 1.222, 4.82], [0.254, 7.232, 3.939], [9.944, 0.255, 0.721], [5.012, 8.388, 7.56], [5.89, 11.074, 2.618], [1.851, 3.228, 4.822], [3.848, 1.771, 9.642], [3.581, 4.152, 10.807], [9.403, 9.491, 6.182], [9.126, 5.959, 8.38], [0.87, 0.795, 5.281], [3.447, 1.674, 6.154], [6.312, 8.758, 9.728], [7.056, 5.429, 6.484], [8.048, 5.572, 1.185], [3.745, 8.846, 9.974], [7.604, 9.104, 0.746], [8.419, 10.448, 9.643], [9.76, 10.775, 3.981], [0.192, 2.043, 11.081], [8.642, 3.983, 3.048], [0.418, 10.867, 10.08], [1.296, 0.178, 1.192], [5.447, 11.131, 11.138], [2.882, 7.854, 3.263], [2.412, 6.459, 0.01], [9.583, 1.449, 5.795], [0.183, 3.138, 6.79], [2.973, 8.253, 5.926], [10.706, 8.235, 8.298], [1.569, 9.55, 4.228], [4.92, 6.563, 5.613], [3.873, 9.827, 1.524], [8.665, 8.505, 3.706]], "P": [[0.199, 0.459, 0.211], [7.917, 4.122, 1.59]], "Si": [[5.201, 4.538, 2.656], [1.061, 5.926, 10.396], [8.68, 5.377, 6.871], [9.864, 2.497, 7.033], [0.718, 4.063, 5.588], [3.107, 8.989, 4.45], [3.77, 3.376, 9.401], [4.751, 11.14, 1.444], [10.527, 0.871, 4.627], [4.101, 7.393, 6.715], [9.919, 7.207, 9.195], [5.768, 10.893, 4.229], [5.118, 0.727, 9.754], [0.724, 3.307, 0.772], [4.918, 9.18, 8.976], [6.463, 2.93, 8.555], [2.239, 1.665, 5.041], [5.01, 2.208, 5.966], [3.218, 2.268, 2.424], [10.227, 3.488, 3.189], [7.786, 9.174, 10.331], [8.68, 9.703, 4.778], [3.882, 5.656, 0.185], [2.218, 5.279, 7.741], [5.798, 5.223, 5.479], [1.219, 8.243, 3.159]]}}, "structure_relaxed_by_dft": {"cubic_cell_side_angstrom": 11.164, "positions_angstrom": {"Ca": [[2.049, 9.415, 0.152], [11.09, 7.831, 6.091], [9.554, 9.509, 1.845], [7.219, 5.707, 10.012], [8.672, 1.501, 10.3], [10.093, 10.479, 8.179], [5.351, 8.353, 0.678], [9.357, 6.402, 3.615]], "O": [[8.573, 7.754, 9.936], [4.98, 3.83, 5.726], [7.723, 3.746, 9.022], [8.896, 3.778, 6.697], [10.826, 6.743, 10.513], [4.967, 10.786, 8.573], [9.699, 1.621, 8.324], [6.42, 1.662, 9.619], [10.568, 1.938, 3.381], [4.338, 5.581, 1.791], [4.453, 9.905, 4.497], [2.797, 1.237, 3.6], [10.751, 4.371, 4.436], [4.068, 1.444, 1.376], [1.264, 5.996, 8.806], [6.379, 3.77, 1.79], [2.0, 3.023, 1.675], [5.183, 3.908, 8.819], [0.876, 4.409, 10.791], [4.172, 3.386, 3.116], [10.838, 4.011, 1.817], [1.384, 5.359, 6.323], [3.495, 6.25, 7.634], [7.151, 10.293, 4.818], [8.457, 2.99, 0.749], [6.096, 2.117, 7.182], [9.447, 6.281, 5.835], [0.587, 8.603, 1.725], [5.138, 6.364, 10.696], [2.645, 3.826, 8.289], [6.091, 5.18, 3.865], [5.581, 1.222, 4.811], [0.269, 7.206, 3.935], [9.947, 0.241, 0.738], [5.005, 8.391, 7.522], [5.882, 11.067, 2.601], [1.857, 3.233, 4.855], [3.831, 1.774, 9.629], [3.583, 4.157, 10.804], [9.427, 9.485, 6.167], [9.139, 5.932, 8.381], [0.868, 0.793, 5.297], [3.459, 1.658, 6.159], [6.298, 8.762, 9.694], [7.033, 5.443, 6.517], [8.053, 5.501, 1.142], [3.727, 8.853, 9.933], [7.577, 9.087, 0.74], [8.424, 10.43, 9.632], [9.754, 10.755, 3.961], [0.176, 2.049, 11.083], [8.619, 3.96, 3.054], [0.411, 10.868, 10.07], [1.317, 0.193, 1.175], [5.41, 11.096, 11.115], [2.883, 7.84, 3.232], [2.413, 6.464, 0.053], [9.562, 1.462, 5.757], [0.154, 3.147, 6.802], [2.962, 8.242, 5.894], [10.692, 8.224, 8.291], [1.566, 9.545, 4.192], [4.931, 6.574, 5.565], [3.839, 9.828, 1.528], [8.677, 8.47, 3.707]], "P": [[0.201, 0.468, 0.218], [7.906, 4.067, 1.59]], "Si": [[5.204, 4.523, 2.666], [1.068, 5.944, 10.407], [8.662, 5.37, 6.873], [9.823, 2.491, 7.017], [0.706, 4.067, 5.599], [3.106, 8.983, 4.416], [3.762, 3.383, 9.393], [4.728, 11.139, 1.442], [10.524, 0.864, 4.612], [4.102, 7.39, 6.672], [9.906, 7.193, 9.19], [5.771, 10.881, 4.215], [5.098, 0.727, 9.738], [0.712, 3.322, 0.774], [4.908, 9.183, 8.935], [6.467, 2.927, 8.56], [2.242, 1.663, 5.055], [5.019, 2.204, 5.966], [3.203, 2.275, 2.426], [10.209, 3.474, 3.188], [7.768, 9.158, 10.31], [8.685, 9.682, 4.767], [3.883, 5.659, 0.204], [2.219, 5.293, 7.738], [5.798, 5.219, 5.482], [1.219, 8.224, 3.14]]}}, "run_times": ["melt and quench on the learned potential PET-MAD-S 1.6 (with VASP's single points, to correct its pressure), 6 runs (101 atoms): 6,696 to 8,250 s each on 4 vCPUs (AMD EPYC).", "r²SCAN+rVV10 relaxation in VASP, 6 runs (101 atoms): 249 to 1,569 s each on 16 vCPUs (AMD EPYC, Intel Xeon).", "r²SCAN response to a field in VASP, 4 runs (101 atoms): 1,178 to 2,177 s each on 16 vCPUs (AMD EPYC, Intel Xeon).", "r²SCAN+rVV10 force constants in VASP, 4 runs (101 atoms): 487 to 1,097 s each on 16 vCPUs (AMD EPYC, Intel Xeon).", "r²SCAN+rVV10 elastic constants in VASP, 6 runs (101 atoms): 759 to 1,266 s each on 16 vCPUs (AMD EPYC, Intel Xeon).", "HSE06 levels in VASP, 4 runs (101 atoms): 173 to 324 s each on 16 vCPUs (AMD EPYC, Intel Xeon).", "r²SCAN optical spectrum in VASP, 4 runs (101 atoms): 641 to 864 s each on 16 vCPUs (AMD EPYC, Intel Xeon).", "r²SCAN response to a field in VASP (again, by damped steps, as the Born charges had missed their sum rule) (101 atoms): 3,232 s on 16 vCPUs (AMD EPYC)."]}